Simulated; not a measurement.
{"formula": "DyPtSn", "space_group": "P-62m", "property": "plasma frequency and Fermi velocity", "method": {"name": "r²SCAN", "program": "Our DFT code and BoltzTraP2 26.3.1", "known_error": "In our tests on 28 metals, its plasma frequencies missed the measured ones by 13% in the median and were mostly too high, most of all in the magnets Fe and FeSn, at 1.7 and 2.6 times the measured."}, "notes": ["BoltzTraP2 interpolated the bands from 108 irreducible k-points. The sums over the Fermi surface are at 300 K, without spin–orbit coupling. The plasma frequency is Drude's, unscreened. All electrons are taken to have one mean free path λ, which isn't calculated. Correlations that make electrons heavier are left out.", "The remaining notes are on the crystal's structure and ground state.", "Dy is calculated as trivalent, with its 4f electrons held in the core, so their moment and levels are left out. Its PAW file is pslibrary's, regenerated with an added f projector that was set by agreement with VASP.", "The ground state's values with spin–orbit coupling are our DFT code's without it, plus the changes that VASP finds in r²SCAN, since our DFT code can't add it with our PAW files that hold 4f electrons in the core."], "caution": "The crystal's structure or ground state is in some doubt; see the notes after the results.", "values": {"plasma_frequency_eV": 2.95, "rms_fermi_velocity_1e5_m_per_s": 5.01, "resistivity_times_mean_free_path_1e-16_ohm_m2": 29.2, "lowest_plasma_frequency_eV": 2.31, "highest_plasma_frequency_eV": 3.94, "resistivity_times_mean_free_path_along_best_axis_1e-16_ohm_m2": 16.1, "resistivity_times_mean_free_path_along_worst_axis_1e-16_ohm_m2": 48.9}, "structure": {"cell": {"a": 7.467, "c": 4.005}, "sites": [["Dy", "3f", 0.4059, 0, 0], ["Pt", "1a", 0, 0, 0], ["Pt", "2d", "1/3", "2/3", 0.5], ["Sn", "3g", 0.7415, 0, 0.5]], "relaxed_in": "r²SCAN", "starting_structure": "a calculated one from the Materials Project"}, "ground_state": {"method": "r²SCAN", "program": "our DFT code", "energy_above_hull_meV_per_atom": 0, "magnetic_order_without_4f_moments": "none"}, "notes_on_the_results": {"notes": ["The plasma frequency is 2.31 eV in the ab plane and 3.94 along c, with a root mean square of 2.95. On their own k-mesh, these sums have 0.29 states per eV and atom at the Fermi level.", "The resistivity times λ is 48.9 × 10⁻¹⁶ Ω m² in the ab plane and 16.1 along c, with a harmonic mean of 29.2.", "The remaining notes are on the crystal's structure and ground state.", "Learned potentials relaxed some other structures of this formula and put them higher, and DFT didn't calculate them, so one may still be lower."]}, "run_times": {"this_property": ["Our DFT code, r²SCAN single point with band energies, 2 runs (9 atoms, 270 k-points): 27 s (bands at 56 k-points) and 41 s (bands at 108 k-points) on 4 vCPUs (AMD EPYC).", "Our DFT code, r²SCAN single point with band energies (9 atoms, 270 k-points, bands at 320 k-points): 24 s on 16 vCPUs (AMD EPYC).", "BoltzTraP2, band interpolation and Boltzmann transport, 2 runs (9 atoms, 5 bands): 5 s (56 irreducible k-points) and 6 s (108 irreducible k-points) on 4 vCPUs (AMD EPYC).", "Together these used 12 vCPU-minutes."]}}